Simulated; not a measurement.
{"formula": "Ra4CmIr3O12", "space_group": "C2/m", "property": "Mössbauer parameters", "of": {"nucleus": "193Ir"}, "method": {"name": "r²SCAN", "program": "dft", "known_error": "These runs use the DFT code's usual PAW data, as the ground state did."}, "notes": ["The hyperfine field rests on the calculated magnetic order, leaves out its orbital and dipolar parts, which can be as large, and isn't given as a value. It has hardly been tested at this nucleus, and may be several times off.", "Spin–orbit coupling is left out, which can move the gradients at and beside Cm and Ir. In our tests it moved some heavy elements' by next to nothing, and Bi's in Bi₂Se₃ by over half.", "The gradients are those of the magnetic state, whose order, uneven filling of the orbitals or slight distortion can give a site a gradient or an asymmetry that the structure's symmetry forbids.", "The gradient at Ir depends on how its open d shell is filled, which spin–orbit coupling, left out here, can change. In our tests on four salts of Fe with nearly degenerate d orbitals, the splittings were mostly 1.6 to 3 times too large.", "Where the asymmetry is near 1, the signs and Vzz's axis say little.", "The remaining notes are on the crystal's structure and ground state.", "Nearly all the compounds of Cm and Ra from which the hull is built are copies of like elements' compounds, so a missing competing phase is likelier than usual.", "Without a U, r²SCAN can turn an insulating oxide or halide with moments into a metal.", "The magnetic orders were compared without spin–orbit coupling, which is strong on Ir, and can change which is lowest.", "r²SCAN can give a metal moments that are too large, or that the real one lacks, and can choose the wrong order."], "values": {"sites": {"Ir1": {"isomer_shift_mm_per_s": -0.89, "quadrupole_splitting_mm_per_s": 4.6, "Vzz_1e21_V_per_m2": 29.8, "asymmetry": 0.09, "Vzz_axis": "at 51° to its shortest bond (to O)", "contact_hyperfine_field_T": null}, "Ir2": {"isomer_shift_mm_per_s": -0.53, "quadrupole_splitting_mm_per_s": 2.32, "Vzz_1e21_V_per_m2": 13.1, "asymmetry": 0.98, "contact_hyperfine_field_T": null}}, "mean_isomer_shift_mm_per_s": -0.65}, "structure": {"cell": {"a": 10.371, "b": 6.034, "c": 10.479, "beta": 109.45}, "sites": [["Ra", "4i", 0.1293, 0, 0.3896], ["Ra", "4i", 0.2856, 0, 0.8557], ["Cm", "2a", 0, 0, 0], ["Ir", "2d", 0, 0.5, 0.5], ["Ir", "4i", 0.4146, 0, 0.2431], ["O", "4i", 0.2226, 0, 0.1326], ["O", "4i", 0.3888, 0, 0.6269], ["O", "8j", 0.0455, 0.2668, 0.8685], ["O", "8j", 0.1171, 0.2671, 0.6267]], "relaxed_in": "r²SCAN", "starting_structure": "a guess, made by putting other elements into another crystal's structure, with its cell estimated from like compounds, by learned potentials and a fit to DFT's volumes"}, "ground_state": {"method": "r²SCAN", "program": "dft", "energy_above_hull_meV_per_atom": 0, "magnetic_order": "antiferromagnetic"}, "notes_on_the_results": {"notes": ["The parameters are for atoms at rest. Velocities are for the γ ray of 73 keV. The splitting has the sign of eQVzz, for the ground level's tabulated quadrupole moment Q of +751 mb (Stone, IAEA, INDC(NDS)-0833, 2021). A site's number counts its element's sites in the structure's order.", "At Ir1 the calculation gives a contact hyperfine field of zero.", "At Ir2 the asymmetry is so near 1 that the quadrupole splitting and Vzz have no sign.", "At Ir2 the calculation gives a contact hyperfine field of size 33.2 T.", "By Löwdin's projections in the DFT code, Ir1's d orbitals hold 7.11 electrons, and dxy + dx²−y² − (dxz + dyz)/2 − dz² is +0.47, with z along the axis of Vzz; Ir2's d orbitals hold 6.95 electrons, and dxy + dx²−y² − (dxz + dyz)/2 − dz² is +0.20, with z along the axis of Vzz. These counts move charge from anions to cations, so they compare only between sites with like neighbours, and to about 0.03 electron. A positive imbalance makes Vzz more positive, but uneven p orbitals, which aren't counted, often outweigh it.", "The isomer shift is against Ir metal, from the density at the nucleus by a straight line that is fitted to the measured shifts of 7 sites. So few sites make the known error itself unsure, and five of them are complex ions, which we calculated in salts of our own choice.", "The remaining notes are on the crystal's structure and ground state.", "The crystal's structure is within 0.1 Å of space group R-3m.", "The ground state's Fermi level lies about 0.3 eV below a gap of about 0.3 eV, with 4 holes between them for every 40 atoms.", "We don't give the band gap with spin–orbit coupling, which is in doubt."]}, "run_times": {"this_property": ["r²SCAN single point with electric field gradients (40 atoms, 200 k-points, spin-polarised): 3.0 min on 16 vCPUs (Intel Xeon).", "r²SCAN single point with electric field gradients on a coarser k-mesh as a check (40 atoms, 96 k-points, spin-polarised): 3.5 min on 16 vCPUs (Intel Xeon).", "r²SCAN single point (40 atoms, 162 k-points, spin-polarised): 3.2 min on 16 vCPUs (AMD EPYC).", "Together these used 2.6 vCPU-hours."]}}